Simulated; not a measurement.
{"formula": "Ca6InO8", "space_group": "Fm-3m", "property": "orbital make-up of the electronic states", "method": {"name": "r²SCAN, with Löwdin's projections of the states", "program": "our DFT code", "known_error": "In our tests on 61 crystals, our DFT code and VASP agreed within 0.05 eV on a centre and 1 point on a share nine times in ten, but another choice of orbitals often changes a share by 10 to 60% of itself, and typically moves a centre by 0.1 eV, or by 0.3 for an early metal's d and 0.7 for a metal's p."}, "notes": ["Our DFT code projects the states on free atoms' orbitals, made orthogonal by Löwdin's method, and our own script averages over energy, so counts and shares are approximate.", "A shell's centre is the mean energy of the middle 80% of its filled states, over all its element's atoms, and its marks are the means around their 10% and 90% points. Its count includes its share of the bonds, so a formally empty shell has one too.", "What a shell has below the lowest energy that is counted, as in the 2s bands of N, O and F, is left out, so its count can be short.", "Energies are from the Fermi level, and states are counted down to −12 eV, or −17 for In 5s. A shell may have gaps between its marks, so its centre is a mean and needn't be a level. Weight in a distant band can pull a mark far out, and the centre too.", "Densities of states are of both spins, and are converged to about 5%, except beside narrow peaks and in dips. Those at the Fermi level are averaged over about 0.1 eV, so beside a steep edge they take in its tail.", "The rest of the states lies in shells that aren't named, such as most elements' outer s, or in no orbital, as between the atoms. Most metals' empty p shells aren't projected on, so their neighbours' counts and shares take in part of that weight.", "The empty d shell of Ca is projected on for the shares, and not for the counts.", "The d shell of Ca is wide enough to take in part of the neighbours' states, so its weight at the Fermi level can be too high.", "These states are calculated without spin–orbit coupling, which would split In 5p.", "The remaining notes are on the crystal's structure and ground state.", "Without a U, r²SCAN can turn an insulating oxide or halide with moments into a metal.", "r²SCAN can give a metal moments that are too large, or that the real one lacks, and can choose the wrong order."], "caution": "The crystal's structure or ground state is in some doubt; see the notes after the results.", "values": {"filled_shells": {"In 5s": {"electrons_per_atom": 0.7, "centre_eV": -5.34, "lower_mark_eV": -15.6, "upper_mark_eV": -4.1}, "In 5p": {"electrons_per_atom": 0.8, "centre_eV": -2.62, "lower_mark_eV": -2.9, "upper_mark_eV": -2.1}, "O 2p": {"electrons_per_atom": 5.3, "centre_eV": -1.37, "lower_mark_eV": -2.7, "upper_mark_eV": -0.6}}, "states_at_the_fermi_level_per_eV_per_atom": 0.31, "mean_states_per_eV_per_atom_in_ranges_from_the_fermi_level": {"−1.5 to 0 eV": 1.31, "−0.3 to 0 eV": 0.22, "0 to 0.3 eV": 0.22, "0 to 1.5 eV": 0.044}, "shares_at_the_fermi_level_percent": {"O 2p": 92, "Ca 3d": 4, "the rest": 4}, "states_at_the_fermi_level_per_eV_per_atom_of_its_element": {"Ca 3d": 0.028, "In 5s": 0.001, "In 5p": 0.006, "O 2p": 0.53}}, "structure": {"cell": {"a": 9.539}, "sites": [["Ca", "24d", 0, 0.25, 0.25], ["In", "4a", 0, 0, 0], ["O", "8c", 0.25, 0.25, 0.25], ["O", "24e", 0.2278, 0, 0]], "relaxed_in": "r²SCAN", "starting_structure": "a calculated one from the Alexandria database"}, "ground_state": {"method": "r²SCAN", "program": "our DFT code", "energy_above_hull_meV_per_atom": 80, "magnetic_order": "ferromagnetic", "kind_of_order_is_decided_in_this_method": false}, "notes_on_the_results": {"notes": ["Within 1.5 eV of the Fermi level the density of states, per eV and atom and averaged over about 0.1 eV, is highest (2.45) at −1.30 eV. It stays above half of that from −1.48 to −0.58 eV. Within 1.5 eV of the Fermi level it is lowest (0.000) at the upper end of that range.", "The remaining notes are on the crystal's structure and ground state.", "The magnetic order is undecided, since the lowest states are too close to rank with confidence.", "The ground state's Fermi level lies about 0.2 eV below a gap of about 3.8 eV, with 1 hole between them for every 15 atoms."]}, "run_times": {"this_property": ["Our DFT code, r²SCAN single point with density of states, 2 runs (15 atoms, 7×7×7 k-mesh, 12×12×12 k-mesh for the density of states, spin-polarised): 24 to 25 s each on 16 vCPUs (AMD EPYC).", "Of these, the runs added for the analysis of the shells (methods run: r²SCAN) used 6.4 vCPU-minutes.", "Of these, the runs added for the analysis of the Fermi level (methods run: r²SCAN) used 6.7 vCPU-minutes.", "A calculation may also rest on runs that weren't added for it."]}}